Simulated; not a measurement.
{"formula": "LaYAl4", "space_group": "F-43m", "property": "Bader charges", "method": {"name": "r²SCAN, with Bader's analysis of the density", "program": "our DFT code", "known_error": "In our tests on over 100 crystals, our DFT code's and VASP's mean charges of an element differed by 0.01 e in the median, and by about 0.3 e at most, in perchlorates, where our DFT code's match a calculation with all the electrons."}, "notes": ["A Bader charge is not an oxidation state: in a salt it's usually smaller, and in an alloy it also counts how the atoms share the space.", "Our own script averages the atoms' charges, and gives any maximum of the density on a bond between two like atoms of a non-metal or metalloid to those atoms.", "Electrons between the atoms, as in an electride, count as an atom's unless the density has a maximum there."], "structure": {"cell": {"a": 8.004}, "sites": [["La", "4a", 0, 0, 0], ["Y", "4c", 0.25, 0.25, 0.25], ["Al", "16e", 0.625, 0.625, 0.625]], "relaxed_in": "r²SCAN", "starting_structure": "a calculated one from the Materials Project"}, "values": {"mean_charges_e": {"La": 1.04, "Y": 1.42, "Al": -0.61}, "mean_basin_volumes_Å3": {"La": 23.4, "Y": 17.5, "Al": 21.8}}, "ground_state": {"method": "r²SCAN", "program": "our DFT code", "energy_above_hull_meV_per_atom": 28, "magnetic_order": "none"}, "run_times": {"this_property": ["Our DFT code, r²SCAN single point with Bader charges (6 atoms, 9×9×9 k-mesh): 10 s on 4 vCPUs (AMD EPYC)."]}}